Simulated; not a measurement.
{"material": "amorphous Zr₉₅Ti₅ oxide", "nominal_atomic_percent": {"O": 66.67, "Ti": 1.67, "Zr": 31.67}, "how_its_cells_were_made": "The learned potential PET-MAD-S 1.6 cooled 6 melts of about 99 atoms (starting temperature 3500 to 3800 K) at 78 to 240 K/ps, with its pressure corrected to DFT's, to 45% of their starting temperature, and then to 300 K in a few ps. VASP, in r²SCAN+rVV10 without spin, then relaxed each glass's atoms and volume at 0 K. Springs kept the hot anions from pairing. So fast a quench leaves more disorder than a real glass has, and the composition may really crystallise or unmix.", "cell": "Number 5 of 6. One cell's values scatter about the glass's.", "atoms_in_the_cell": {"O": 66, "Ti": 1, "Zr": 32}, "structure": {"method": "A learned potential's quench, last relaxed in r²SCAN+rVV10 by our DFT code.", "cubic_cell_side_angstrom": 10.531, "positions_angstrom": {"O": [[7.76, 0.01, 3.99], [1.18, 2.56, 5.82], [1.8, 0.93, 3.59], [6.26, 8.54, 4.46], [2.59, 8.05, 9.3], [5.84, 10.42, 2.35], [1.26, 6.5, 7.34], [9.56, 4.04, 2.69], [6.8, 6.46, 7.96], [7.65, 6.02, 10.44], [3.52, 0.64, 8.55], [3.96, 9.67, 3.74], [7.1, 3.85, 8.45], [4.46, 6.73, 3.21], [4.55, 3.04, 8.68], [9.75, 3.88, 7.93], [9.61, 4.59, 10.47], [3.77, 9.22, 1.23], [9.64, 7.18, 8.98], [4.35, 1.9, 0.57], [1.55, 3.49, 3.18], [2.93, 4.3, 0.41], [6.55, 1.8, 5.54], [0.89, 2.9, 0.47], [1.93, 4.05, 8.28], [8.63, 7.28, 3.88], [9.76, 9.73, 8.0], [6.74, 0.59, 0.09], [0.99, 1.64, 8.77], [5.49, 10.11, 6.48], [5.2, 6.14, 5.95], [3.78, 8.19, 6.23], [4.56, 1.8, 3.61], [6.78, 7.85, 1.24], [9.23, 6.09, 6.64], [2.1, 0.7, 0.69], [9.04, 1.55, 8.12], [9.49, 1.25, 5.64], [6.57, 1.3, 8.23], [7.61, 8.64, 9.58], [3.37, 0.89, 5.75], [4.61, 3.3, 6.06], [0.15, 5.73, 4.61], [1.94, 7.72, 4.67], [7.13, 2.44, 2.81], [1.33, 9.04, 2.59], [1.29, 6.18, 10.48], [8.0, 8.55, 6.43], [7.07, 5.03, 3.27], [4.36, 6.88, 0.66], [0.38, 8.77, 0.26], [8.96, 9.38, 1.85], [4.21, 4.28, 3.59], [9.74, 1.26, 2.53], [5.21, 8.54, 8.49], [2.51, 4.78, 5.55], [9.39, 0.64, 10.51], [1.95, 6.3, 2.33], [9.86, 6.48, 1.78], [4.48, 5.82, 8.77], [8.0, 2.74, 0.35], [1.52, 9.66, 6.79], [5.85, 4.24, 0.86], [9.48, 3.67, 5.33], [7.12, 4.31, 5.81], [10.22, 8.89, 5.0]], "Ti": [[8.32, 8.94, 4.67]], "Zr": [[2.93, 2.8, 4.67], [5.97, 7.22, 9.84], [0.75, 4.76, 1.45], [6.0, 3.42, 4.16], [8.6, 5.49, 8.61], [3.69, 0.59, 2.0], [8.57, 5.4, 4.66], [3.46, 6.42, 4.91], [10.46, 2.47, 3.92], [2.64, 2.38, 9.84], [0.33, 10.49, 1.41], [8.17, 2.57, 6.59], [8.98, 7.82, 0.48], [2.24, 9.75, 4.73], [0.25, 7.39, 3.51], [6.06, 2.47, 10.05], [4.21, 5.12, 1.69], [5.51, 4.71, 7.44], [7.97, 10.5, 9.06], [3.33, 9.23, 7.95], [4.78, 1.49, 7.16], [9.87, 2.66, 9.75], [7.79, 0.71, 1.89], [5.28, 8.34, 2.37], [5.73, 0.15, 4.49], [2.44, 5.82, 8.95], [5.94, 8.01, 6.57], [2.15, 7.9, 0.85], [0.28, 0.77, 7.14], [10.2, 7.94, 7.16], [7.94, 4.48, 1.41], [0.66, 4.63, 6.49]]}}, "density": {"method": "The volume that VASP's r²SCAN+rVV10 gave after the learned potential's quench.", "known_error": "It was 4% from the measured density (root mean square) in 45 oxide glasses and dense films.", "g_per_cm3": 5.72}, "thermal_conductivity": {"method": "Calculated by the harmonic theory of Allen and Feldman, in r²SCAN+rVV10 without spin, by our plane-wave PAW DFT code. That relaxed the cell's atoms again at its volume, to 0.003 eV/Å, and found its force constants by perturbation theory, at 500 eV and Γ. They were interpolated to 4×4×4 wavevectors, with the long-ranged forces of the Born charges. A mode's diffusivity sums its couplings to the others by the heat flux, and we gave that sum's delta function a Gaussian's standard deviation of 1.2 meV, which is four spacings of the lower half of the modes. The modes have Bose–Einstein statistics, and the structure is frozen at every temperature. Anharmonicity, the long free paths of sound waves, any electrons' heat and a film's interfaces are left out.", "known_error": "It usually reads low, and it failed its check on films. For about 55 bulk oxide glasses at room temperature, it gave a median 0.8 of the measured value, and 0.65 to 1.1 for eight in ten. About a quarter of those were measured as diffusivities, which we multiplied by our own heat capacities. For 19 oxide and nitride films the median was 0.8 too, but that range was 0.5 to 1.6, and it predicted the changes between one laboratory's films no better than assuming none. In–Zn and In–Ga–Zn oxides read 0.45 to 0.75, and no oxide of Hf or Zr could be checked. Other temperatures are nearly unchecked, and the cold values can be much lower still, as Si₃N₄'s was at 100 K.", "at_300_k_w_per_m_k": 1.12, "along_x_y_and_z_at_300_k_w_per_m_k": [1.17, 1.13, 1.07], "by_temperature_w_per_m_k": {"100 K": 0.529, "150 K": 0.761, "200 K": 0.928, "250 K": 1.04, "300 K": 1.12, "400 K": 1.22, "500 K": 1.28, "600 K": 1.31}}, "dielectric_response": {"method": "Perturbation theory in r²SCAN+rVV10 by our DFT code, on a shifted 2×2×2 mesh, with the ions' part from the harmonic modes at Γ. One soft mode can dominate that part in a cell.", "known_error": "These weren't themselves checked against measurements. In 356 oxide cells both constants were a median 2% above those of a method in VASP, whose static constant erred by about 25% against measured oxides. That one was 1.6 to 1.8 times too high for five of nine films with much La or Zr, and only 0.4 to 0.6 of the four highest measured constants, those of Nb₂O₅, SrTa₂O₆, LaLuO₃ and a bismuth borate.", "electronic_dielectric_constant": 4.98, "static_dielectric_constant": 28.8, "mean_born_charges_e": {"O": -2.59, "Ti": 4.59, "Zr": 5.2}}, "notes_on_the_results": {"remarks": ["1 of the 6 melts showed Bragg peaks at first, and ended amorphous only when cooled again, faster."]}, "run_times": ["r²SCAN+rVV10 relaxation, perturbation theory with a field and Allen–Feldman sums in our DFT code (99 atoms): 503 s on 16 vCPUs (AMD EPYC)."]}